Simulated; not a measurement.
{"subject": "Diffusion of one Au adatom on Mo(110) under 1.5% of biaxial compression", "series": ["Adatoms on Mo(110) under 1.5% of biaxial compression, in which the adatom changes", "Au adatoms on Mo(110), under strain, in which the biaxial strain changes"], "substrate": "The cell has Mo₆₄ and one adatom, in 10.73 × 10.73 Å at 109°, and is 22.2 Å high. It was cut from the bcc crystal (a = 3.143 Å in r²SCAN+rVV10), with close-packed rows along x, and its lowest 32 atoms are held. The clean slab was relaxed in each semilocal method, also from one random shake, which found nothing lower by over 0.02 eV. No other reconstruction was tried, whatever the real face does.", "method": {"r²SCAN+rVV10": "Plane-wave PAW in the DFT code, with a cutoff of 450 eV (the middle of a smooth one), 3 × 3 k-points centred on Γ, Gaussian smearing of 0.15 eV extrapolated to zero, and a dipole correction. Sites and saddles were run without spin, unless a test of each found a lower magnetic state. Each site and saddle is converged to 0.03 eV/Å on DFT's own forces, and each saddle's DFT curvature along its path is negative or nearly zero, unless a doubt says otherwise. Forces had an SCF tolerance of 1e-6 eV an atom, which is looser than the default. Each energy had the default, and the program's search for lower electronic states.", "PBEsol": "Converged in the same way at its own lattice constant (-0.4%), with a cutoff of 420 eV. Its points began at r²SCAN+rVV10's, and it had no search of its own for other sites or paths.", "RPBE": "Converged in the same way at its own lattice constant (+1.0%), with a cutoff of 420 eV. Its points began at r²SCAN+rVV10's, and it had no search of its own for other sites or paths.", "search": "The learned potential PET-MAD-S v1.6.0 and then PET-OMat-S v1.0.0, corrected to this case's 10 r²SCAN+rVV10 points, proposed the structures. From 6 unlike places it found 1 site and traced 2 paths between sites, and 3 exchanges with one surface atom, of which DFT followed the lowest if it came within about 0.6 eV of the hops. Every energy here is DFT's, but which sites a saddle joins, and the stability of each point in other directions, rest on that corrected potential. An exchange that DFT didn't follow can still end far below the adatom's lowest site.", "left_out": "The energies have no zero-point or thermal part, and no spin–orbit coupling. The cell is neutral, and the surface has no defects but those named."}, "known_errors": ["No measurement on a strained, capped, alloyed or partly covered metal was compared. Against 87 measured barriers on flat faces, mostly of metals, r²SCAN+rVV10's median error is 26% (0.08 eV), more often too high than too low, which misses our mark of 20%. Between cases that share an adatom or a substrate and differ by over 0.1 eV, it has the right order in 169 of 186 pairs, with a mean error of 47% of the mean difference. The measurements have errors too, and those of different laboratories sometimes differ severalfold. On the 67 that all three have, the median errors are 25% in r²SCAN+rVV10, 26% in PBEsol and 19% in RPBE.", "Against 26 measured adsorption energies of metal atoms, nearly all on metals, r²SCAN+rVV10's median error is 26% (0.53 eV; always guessing the measured median gives 15%), and it binds too strongly in 21. That misses our mark of 10%.", "A harder search from other starts, begun on another potential, was made for 24 random cases of this sort. It changed none of 31 barriers by over 0.03 eV, and 2 more had a value in only one of the searches. Rearranged structures are only met by chance, and it met one over 0.1 eV below the usual search's lowest in 1 of those cases. In one its lowest site was 1.6 eV (20%) higher.", "In 15 random cases on flat metals, two more layers with a finer k-mesh and more vacuum changed barriers by a mean of 0.01 eV (2% of their mean size) and at most 0.03 eV, and adsorption energies by a mean of 0.04 eV (1% or less of their mean size) and at most 0.14 eV. In 1 case the larger cell gave no barrier. In one more the two cells' lowest sites were unlike structures, 2.8 eV apart.", "In 11 random cases on flat metals, a wider cell changed barriers by a mean of 0.01 eV (3% of their mean size) and at most 0.07 eV, and adsorption energies by a mean of 0.04 eV (1% of their mean size) and at most 0.11 eV. In one more the two cells' lowest sites were unlike structures, 1.1 eV apart."], "meanings": "An adsorption energy is from the clean slab and the free atom, and is negative where the atom binds. A barrier for hopping is the highest saddle on the lowest route that was found from the adatom's lowest site to a copy of it, less that site's energy. A structure counts as rearranged, and not as a site, if an atom of the slab has left its place, or if the adatom lies over 2 Å below where it would touch the slab from above (by covalent radii).", "energies_eV": {"barrier for hopping, in the easiest direction": {"r²SCAN+rVV10": 0.24, "PBEsol": 0.235, "RPBE": 0.168}, "adsorption energy": {"r²SCAN+rVV10": -4.139, "PBEsol": -4.062, "RPBE": -3.14}}, "agreement_between_methods": ["The barrier for hopping spans 0.072 eV among these 3 methods, or 34% of their mean size.", "The adsorption energy spans 0.999 eV among these 3 methods, or 26% of their mean size.", "They agree on the sign of each energy that more than one of them gives."], "rates_per_second": {"about": "At 25, 100, 250 and 400 °C, for crossing one copy of that saddle from the site that its barrier counts from, by transition-state theory with no tunnelling or recrossing. Every method takes r²SCAN+rVV10's prefactors, which treat the adatom alone, on a held slab, as a quantum harmonic oscillator. The prefactors haven't been checked against measurements, and an error of 0.1 eV in a barrier changes a rate 49-fold at 25 °C and 5.6-fold at 400 °C.", "hopping, in the easiest direction": {"prefactor": "5.6e11, 5.6e11, 5.6e11, 5.6e11 (from vibrations of 0.6, 1.9 and 3.4 THz at the site, and 1.8 and 3.6 THz across the saddle)", "note": "The barrier is under 3 kT from 400 °C in RPBE. The motion is then no longer by separate hops, and the rate is only a scale.", "r²SCAN+rVV10": "4.9e7, 3.2e8, 2.7e9, 8.9e9", "PBEsol": "5.9e7, 3.7e8, 3.0e9, 9.7e9", "RPBE": "8.0e8, 3.0e9, 1.3e10, 3.1e10", "fastest_over_slowest": "16, 9.4, 4.9, 3.5"}}, "routes_in_r²SCAN+rVV10": {"barrier for hopping, in the easiest direction": "Routes of this height span the whole plane. On the corrected potential one of them has 1 move, of 2.7 Å, and advances by (2.7, 0.0) Å."}, "sites_and_saddles_in_r²SCAN+rVV10": {"lowest site": {"place": "a long bridge (the lattice's own site)", "nearest_neighbours_A": "2 Mo at 2.67, 1 Mo at 2.90, 1 Mo at 3.14", "height_over_the_clean_slab's_outermost_atom_A": 2.12, "most_displaced_atom_of_the_slab": "Mo, by 0.06 Å", "adatom's_Bader_charge_e": -0.55, "adatom's_Hirshfeld_moment_muB": 0.0, "change_in_the_work_function_eV": -0.18, "atoms_around_the_adatom_A": "Au 0.00 0.00 0.00; Mo -0.78 -1.41 -2.13; Mo 1.07 1.21 -2.13; Mo -1.66 1.17 -2.07; Mo 1.92 -1.36 -2.07; Mo -3.44 -1.37 -2.12; Mo 0.14 3.70 -2.12; Mo 0.14 -0.10 -4.28"}, "saddle of the hop": {"energy_over_the_lowest_site_eV": 0.24, "place": "a short bridge", "nearest_neighbours_A": "2 Mo at 2.63", "height_over_the_clean_slab's_outermost_atom_A": 2.22, "most_displaced_atom_of_the_slab": "Mo, by 0.06 Å", "adatom's_Bader_charge_e": -0.52, "adatom's_Hirshfeld_moment_muB": 0.0, "change_in_the_work_function_eV": -0.19, "adatom's_rough_share_of_the_motion_along_the_path": 0.98, "atoms_around_the_adatom_A": "Au 0.00 0.00 0.00; Mo -0.49 1.32 -2.22; Mo 0.49 -1.32 -2.22; Mo -2.23 -1.25 -2.20; Mo 2.23 1.25 -2.20; Mo -3.14 1.26 -2.21; Mo 3.14 -1.26 -2.21"}}, "clean_surface": {"work_function_eV": {"r²SCAN+rVV10": 4.82, "PBEsol": 4.78, "RPBE": 4.5}, "top_layer's_d_band_centre_from_the_Fermi_level_eV": {"r²SCAN+rVV10": {"Mo": -0.24}}}, "free_atom": {"moment_muB": {"r²SCAN+rVV10": 1.0, "PBEsol": 1.0, "RPBE": 1.0}}, "run_times": ["r²SCAN+rVV10 relaxation of a bulk metal in the DFT code (1 atoms): 9 s on 8 vCPUs (AMD EPYC).", "r²SCAN+rVV10 relaxation of a clean slab (64 atoms): 350 s on 16 vCPUs (AMD EPYC).", "search for sites and paths on the learned potential PET-MAD-S v1.6.0 (65 atoms): 160 s on 8 vCPUs (Intel Xeon).", "r²SCAN+rVV10 single points that steer the search in the DFT code, 2 runs (65 atoms): 60 to 290 s each on 16 vCPUs (AMD EPYC 9755).", "search for sites and paths on the learned potential PET-OMat-S v1.0.0, corrected to the DFT points so far, 2 runs (65 atoms): 135 to 193 s each on 8 vCPUs (AMD EPYC, Intel Xeon).", "r²SCAN+rVV10 points that settle a minimum, and its search for lower states, in the DFT code (65 atoms): 1,319 s on 16 vCPUs (Intel Xeon).", "r²SCAN+rVV10 points that settle a saddle, and its search for lower states, in the DFT code (65 atoms): 511 s on 16 vCPUs (AMD EPYC).", "r²SCAN+rVV10 single point of a clean slab, with the search for lower states, in the DFT code (64 atoms): 348 s on 16 vCPUs (AMD EPYC).", "r²SCAN+rVV10 states of a free atom in the DFT code (1 atoms): 21 s on 8 vCPUs (AMD EPYC).", "r²SCAN+rVV10 single points for the adatom's vibrations in the DFT code, 2 runs (65 atoms): 376 to 415 s each on 16 vCPUs (AMD EPYC 9755, Intel Xeon 6975P-C).", "PBEsol relaxation of a bulk metal in the DFT code (1 atoms): 7 s on 8 vCPUs (AMD EPYC).", "PBEsol relaxation of a clean slab, 2 runs (64 atoms): 42 to 291 s each on 16 vCPUs (AMD EPYC, Intel Xeon).", "PBEsol single point of a clean slab, with the search for lower states, in the DFT code (64 atoms): 286 s on 16 vCPUs (AMD EPYC).", "PBEsol states of a free atom in the DFT code (1 atoms): 10 s on 8 vCPUs (AMD EPYC).", "PBEsol points that settle a minimum, and its search for lower states, in the DFT code (65 atoms): 241 s on 16 vCPUs (AMD EPYC).", "PBEsol points that settle a saddle, and its search for lower states, in the DFT code (65 atoms): 187 s on 16 vCPUs (AMD EPYC).", "RPBE relaxation of a bulk metal in the DFT code (1 atoms): 7 s on 8 vCPUs (AMD EPYC).", "RPBE relaxation of a clean slab, 2 runs (64 atoms): 47 to 300 s each on 16 vCPUs (AMD EPYC, Intel Xeon).", "RPBE single point of a clean slab, with the search for lower states, in the DFT code (64 atoms): 349 s on 16 vCPUs (AMD EPYC).", "RPBE states of a free atom in the DFT code (1 atoms): 9 s on 8 vCPUs (AMD EPYC).", "RPBE points that settle a minimum, and its search for lower states, in the DFT code (65 atoms): 233 s on 16 vCPUs (AMD EPYC).", "RPBE points that settle a saddle, and its search for lower states, in the DFT code (65 atoms): 217 s on 16 vCPUs (AMD EPYC)."]}